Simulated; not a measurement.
{"film": "amorphous In–Ga–Zn oxide (In:Ga:Zn = 3:1:1)", "defect": "one H in an oxygen vacancy", "method": "Plane-wave PAW DFT in VASP 6.6.1, with the potentials In_d, Ga_d_GW, Zn, O and H, at 450 eV, in a periodic amorphous cell of about 72 metal atoms, made self-consistent at the one k-point (¼, ¼, ¼). Each run begins with a rough one in PBEsol, which in a charged cell gives a BRMIX warning, as it starts from neutral atoms. Every run is a single point at a structure that r²SCAN relaxed in our DFT code, in a cell that a learned potential had quenched. A defect's structure is a minimum from a search about one site. It needn't be the lowest there, nor its charge the stable one. The cell has one defect for about 100 O, and a uniform background cancels any charge. Its O are matched to the perfect film's by the least movement, which also names any vacant site, and a distance from the defect is from the nearest of that site and its H. r²SCAN and LAK are meta-GGAs, and HSE06 is a screened hybrid. A shift is a core electron's binding energy, as XPS sees it, less its element's mean in the perfect cell. An initial-state shift has no hole, and is that of the depth of r²SCAN's 1s level, for the metals too. A shift with the hole comes from the cost in total energy of taking an electron from one atom's O 1s, In 3d, Ga 2p or Zn 2p shell and out of the cell, while the valence electrons relax, without spin, and the atoms and the other core electrons are held. That cost less the 1s level's depth is set against its mean over eight O, or two atoms of that metal, drawn at random from the perfect cell, and the difference is added to the initial-state shift. A defect's cell is aligned with the perfect one on the levels of the half of the atoms that lie furthest from the defect. The atoms described are any hydroxyl's O, the nearest metal to any H on metal and, where electrons are trapped, the nearby metal or pair of metals whose spheres gain most s electrons in r²SCAN. Beside an H, those must also match the metals that hold the electrons in our DFT code. If that leaves no O or no metal, the most changed one is added, which is that within 4 Å whose 1s level the defect moves most, up or down. In, Ga and Zn count as bonded to O within 2.65, 2.35 and 2.5 Å, and to H within 2.45, 2.2 and 2.25, and H to O within 1.3.", "film's_making": "The film is modelled by 8 cubic, periodic and stoichiometric cells of 168 atoms, with no surface and no hydrogen of their own. A learned potential cooled each from a melt, at 10 K/ps from 1,900 to 700 K, at no pressure. r²SCAN relaxed the cells to zero pressure, though a cube keeps a shear stress of about 1 GPa, and aged them: it put a vacancy (neutral, and +2) or a proton at each O, or a hydride beside each metal atom, relaxed, undid that and relaxed again, and kept any form that was over 0.04 eV lower with no O–O or metal–metal bond. A wider search can still find lower ones. A sputtered or ALD film isn't made so, and its structure may differ.", "known_errors": "An initial-state shift can have the wrong sign beside a defect: in our first 450 or so defects, r²SCAN's hole added 0.4 to 1.0 eV at a hydroxyl, and took 0.3 to 1.0 eV from a metal with trapped electrons, 0.2 ± 0.1 from a hydride's metal and 0.1 ± 0.2 from an O beside a vacancy. Beside a charged defect that was alone, with no free carriers, the shifts would be roughly 0.2 eV higher for each positive charge and lower for each negative one, which can be 100% of them, and that isn't added. The few drawn atoms leave the zero of the shifts with a hole unsure by about 0.04 eV, or 8% of a shift of 0.5 eV. In five defects' cells, a cutoff of 600 eV or four k-points moved r²SCAN's shifts by at most 0.01 eV, or 2% of their mean size. Between gases, such shifts were within about 5% of those of PySCF with all electrons, though each metal had only two or three gases. No larger cell was tried, and no second code has repeated a film.", "lab_check": "Against hydroxyls' measured O 1s shifts in eight crystalline hydroxides and oxyhydroxides, r²SCAN's were 14% (0.16 eV) off on average, mostly too small, which passes our bar of 25%. LAK's and HSE06's were 12% off. In amorphous InGaZnO₄, ZnGa₂O₄ and ZnAl₂O₄, seven separations of O 1s from a metal's line, less the same in that metal's own oxide, were 92% (0.23 eV) off in r²SCAN, which misses that bar, though the sources themselves scatter by 0.1 to 0.3 eV. The shifts of metal–metal bonds in GaSe and InSe had the right sign and were 33% too small, but are too few for a test. No shift at a vacancy or a hydride was checked.", "series": "XPS shifts: single H atoms in oxygen vacancies in amorphous In–Ga–Zn oxide (In:Ga:Zn = 3:1:1)", "cell": {"name": "cell 2, site 160", "atoms_with_no_defect": "In42 Ga14 Zn14 O98", "side_Å": 12.91, "film's_density_g/cm³": 6.27}, "charge": "−1", "hydrogen_is": "H on metal", "metals_about_the_vacant_site_in_the_perfect_film": "In3", "atoms_within_4_Å_of_the_defect_or_described_below,_by_their_numbers_in_this_cell,_xyz_in_Å": "the vacant site: -0.82 -1.11 -0.58; H 167: 0.00 0.00 0.00; In 2: -1.62 -0.75 0.96; In 14: 1.24 -0.90 -0.94; In 31: -1.40 -2.84 -1.17; O 100: 0.07 2.55 -0.06; O 137: 0.67 -2.78 -2.00; O 88: 2.48 1.11 -0.85; O 145: 2.45 -1.17 0.86; O 113: -0.19 -2.03 2.05; O 116: -2.77 0.93 -0.04; O 92: -1.38 0.80 2.54; O 111: -1.67 -2.23 -3.25; O 90: 0.74 -0.05 -2.98; O 77: 1.67 1.22 2.34; In 36: -0.12 2.52 2.03; In 28: 1.35 -0.95 2.90; Ga 47: 1.59 2.74 -1.06; Zn 64: 3.13 0.73 1.02; Ga 53: -2.58 -0.71 -3.62; O 155: -3.92 -0.80 -2.30; In 32: -1.90 2.96 -0.66; O 82: -2.97 -1.97 2.19; O 112: -3.26 -3.85 -0.59; In 11: 0.38 -1.92 -4.03; O 73: 3.01 -1.74 -1.81", "about_this_form": ["In r²SCAN this form's highest filled level lies over the conduction edge or within 0.3 eV of it, so in a larger cell the band may take its electrons.", "Its H is bonded as at charge +1, and metals nearby trap the two further electrons. Except in Ga-rich films with no In, such forms nearly always lie over their site's form at +1 in HSE06, even with the Fermi level at the conduction edge."], "atoms": [{"line": "O 1s of atom 112", "is": "the most changed O within 4 Å", "neighbours_(and_how_many_O_each_metal_has)": "Ga at 1.84 Å (5 O), Zn at 1.97 Å (5 O), In at 2.17 Å (6 O), In at 2.20 Å (4 O)", "from_the_defect_Å": 3.68, "in_the_perfect_film": "Ga at 1.85 Å (5 O), In at 2.07 Å (5 O), Zn at 2.14 Å (5 O), In at 2.23 Å (6 O)", "moved_from_there_Å": 0.34, "initial-state_shift_in_r²SCAN_eV": -0.09, "of_which_the_change_from_the_perfect_film_eV": -0.53, "shift_with_the_hole_eV": {"r²SCAN": -0.1, "LAK": -0.16, "HSE06": -0.14}}, {"line": "In 3d of atom 14", "is": "the nearest metal to an H on metal", "neighbours": "O at 2.14, 2.18, 2.24, 2.27 and 2.36 Å; H at 1.80 Å; nearest metal Ga at 3.04 Å", "from_the_defect_Å": 1.8, "in_the_perfect_film": "O at 2.08, 2.14, 2.18, 2.24, 2.28 and 2.35 Å; nearest metal Ga at 3.01 Å", "moved_from_there_Å": 0.07, "initial-state_shift_in_r²SCAN_eV": 0.24, "of_which_the_change_from_the_perfect_film_eV": 0.16, "shift_with_the_hole_eV": {"r²SCAN": 0.0, "LAK": 0.01, "HSE06": -0.05}}, {"line": "In 3d of atom 31", "is": "a metal with a share of the trapped electrons", "neighbours": "O at 2.19, 2.20, 2.23 and 2.24 Å; nearest metal In at 2.99 Å", "from_the_defect_Å": 1.92, "in_the_perfect_film": "O at 2.07, 2.07, 2.10, 2.11 and 2.16 Å; nearest metal In at 3.21 Å", "moved_from_there_Å": 0.3, "s_electrons_gained_in_r²SCAN": 0.17, "initial-state_shift_in_r²SCAN_eV": 0.14, "of_which_the_change_from_the_perfect_film_eV": -0.04, "shift_with_the_hole_eV": {"r²SCAN": -0.48, "LAK": -0.48, "HSE06": -0.55}}], "other_atoms_within_4_Å": {"columns": "the atom (and its neighbours), its distance from the defect in Å, its initial-state shift in r²SCAN, and the change in that from the perfect film, in eV", "rows": ["In 2 (4 O and 1 H, was 5 O) 1.77 0.36 0.29", "O 100 (In2Ga) 2.56 0.06 0.00", "O 137 (In4) 2.66 0.02 0.05", "O 88 (In2GaZn) 2.85 0.19 -0.05", "O 145 (In2GaZn) 2.85 -0.09 -0.11", "O 113 (In3) 2.85 -0.37 0.07", "O 116 (In3Ga) 2.87 0.26 0.02", "O 92 (In2Ga) 3.00 0.29 0.06", "O 111 (In3Ga) 3.02 0.34 -0.07", "O 90 (In4) 3.05 0.34 0.07", "O 77 (In3Zn) 3.12 0.11 0.06", "In 36 (6 O) 3.24 0.22 0.18", "In 28 (6 O) 3.33 0.12 0.04", "Ga 47 (4 O) 3.34 0.07 0.05", "Zn 64 (4 O) 3.37 0.26 -0.04", "Ga 53 (4 O) 3.53 0.11 -0.01", "O 155 (In2Ga2) 3.56 0.30 -0.06", "In 32 (5 O) 3.58 -0.09 0.07", "O 82 (In3Ga) 3.61 0.13 -0.17", "In 11 (6 O) 3.74 0.01 0.03", "O 73 (In2GaZn) 3.92 -0.47 0.06"]}, "initial-state_shifts_in_r²SCAN_of_the_cell's_97_O": {"mean_change_from_the_perfect_film_of_the_14_within_4_Å_eV": -0.04, "greatest_eV": {"here": 0.88, "at_the_same_sites_in_the_perfect_film": 0.88}, "number_over_+0.8_eV": {"here": 2, "at_the_same_sites_in_the_perfect_film": 1}}, "rough_addition_to_the_shifts_beside_the_defect_if_it_were_alone,_with_no_background_or_free_carriers,_as_a_point_charge_in_the_film's_calculated_static_permittivity_eV": -0.19, "mean_seconds_for_one_hole_on_16_vCPUs,_with_the_last_two_starting_from_r²SCAN's_orbitals": {"the start in PBEsol": 234, "r²SCAN": 417, "LAK": 510, "HSE06": 2584}, "run_times": ["r²SCAN ground state, with core levels and field gradients, in VASP, 2 runs (168 atoms): 648 to 664 s each on 16 vCPUs (AMD EPYC, Intel Xeon).", "single points with a core hole in r²SCAN, then LAK, then HSE06, in VASP, 3 runs (168 atoms): 3,117 to 4,458 s each on 16 vCPUs (Intel Xeon).", "LAK ground state, with core levels and field gradients, in VASP (168 atoms): 829 s on 16 vCPUs (AMD EPYC).", "HSE06 ground state, with core levels and field gradients, in VASP (168 atoms): 4,237 s on 16 vCPUs (AMD EPYC)."]}